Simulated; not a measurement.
{"formula": "SrTcPH", "space_group": "P4/nmm", "property": "electric field gradients and quadrupole couplings", "method": {"name": "r²SCAN", "program": "dft", "known_error": "In our tests on 74 crystals, 83 quadrupole couplings of various elements lay typically 10% from the measured ones, and within 25% four times in five, though small ones can be far off."}, "notes": ["The gradients are for atoms at rest. Vzz is the tensor's principal value of largest size. A coupling is the size of eQVzz/h, for the isotope's tabulated quadrupole moment Q (Stone, IAEA, INDC(NDS)-0833, 2021).", "Our tests had no ²H."], "caution": "Some of these results are doubtful; see the notes after them.", "structure": {"origin_choice": 2, "cell": {"a": 3.955, "c": 8.889}, "sites": [["Sr", "2c", 0.25, 0.25, 0.3416], ["Tc", "2a", 0.75, 0.25, 0], ["P", "2c", 0.25, 0.25, 0.849], ["H", "2b", 0.75, 0.25, 0.5]], "relaxed_in": "r²SCAN", "starting_structure": "a calculated one from the Alexandria database"}, "values": {"sites": {"Sr": {"Vzz_1e21_V_per_m2": -1.66, "asymmetry": 0.0, "isotope": "87Sr", "quadrupole_coupling_size_MHz": 12.2, "highest_NQR_line_MHz": 2.04}, "Tc": {"Vzz_1e21_V_per_m2": 7.7, "asymmetry": 0.0, "isotope": "99Tc", "quadrupole_coupling_size_MHz": 24.0, "highest_NQR_line_MHz": 4.0}, "P": {"Vzz_1e21_V_per_m2": -2.15, "asymmetry": 0.0}, "H": {"Vzz_1e21_V_per_m2": 0.01}}}, "ground_state": {"method": "r²SCAN", "program": "dft", "energy_above_hull_meV_per_atom": 0, "magnetic_order": "none"}, "notes_on_the_results": {"notes": ["At Sr, Tc and P, a coarser mesh of k-points may change the gradient by up to a quarter, or by 0.04 × 10²¹ V/m² where it is small.", "At H the asymmetry comes out as 0.00, with Vzz along c, and 2H's coupling and highest NQR line as 0.0006 and 0.0004 MHz. Only Vzz is given as a value, and it shows only that the gradient is near zero, since in a metal so small a one may be mostly the k-mesh's noise."]}, "run_times": {"this_property": ["r²SCAN single point with electric field gradients (8 atoms, 2,890 k-points): 16 s on 16 vCPUs (Intel Xeon).", "r²SCAN single point with electric field gradients (8 atoms, 1,280 k-points): 12 s on 4 vCPUs (AMD EPYC).", "Together these used 5.1 vCPU-minutes."]}}